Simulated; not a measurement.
{"formula": "Ti5ZnIn2", "space_group": "I4/mmm", "property": "magnetic moments under pressure", "method": {"name": "r²SCAN, from cells of slightly less and more volume with the shape and atoms relaxed, at 0 K", "program": "dft", "known_error": "In our tests of r²SCAN on three strongly magnetic metals, the net moment's fall with pressure was within 12% of the measured one in two of them, but three times too small in YFe₂, and in 29 crystals whose d ln m/d ln V was 1 or more, another meta-GGA found no magnetic order in half, and typically differed by a factor of two in the rest."}, "notes": ["The remaining notes are on the crystal's structure and ground state.", "r²SCAN can give a metal moments that are too large, or that the real one lacks, and can choose the wrong order."], "caution": "The crystal's structure or ground state is in some doubt; see the notes after the results.", "values": {"log_moment_slope_with_log_volume": 2.48, "hydrostatic_bulk_modulus_GPa": 101}, "structure": {"cell": {"a": 4.082, "c": 17.103}, "sites": [["Ti", "2a", 0, 0, 0], ["Ti", "8g", 0, 0.5, 0.1173], ["Zn", "2b", 0, 0, 0.5], ["In", "4e", 0, 0, 0.2499]], "relaxed_in": "r²SCAN", "starting_structure": "a calculated one from the Alexandria database"}, "ground_state": {"method": "r²SCAN", "program": "dft", "energy_above_hull_meV_per_atom": 68, "magnetic_order": "antiferromagnetic", "kind_of_order_is_decided_in_this_method": false}, "notes_on_the_results": {"notes": ["With 2% less and more volume (steps of 0.02 in ln V), and the shape and atoms relaxed, in the same magnetic order, the pressure changes by +2.10 and −1.93 GPa, which is a bulk modulus of 101 GPa. Each 1% of volume changes a by 0.31% and c by 0.38%.", "The integral of the spin density's size, which is 0.49 μB per atom, changes by −4.92% when squeezed and by +4.98% when stretched, so d ln m/d ln V is 2.48.", "The remaining notes are on the crystal's structure and ground state.", "The magnetic order is undecided, since the lowest states are too close to rank with confidence."]}, "run_times": {"this_property": ["r²SCAN relaxation in a fixed cell, 7 runs (16 atoms, 288 k-points, spin-polarised): from 9 s (1 step) to 23 s (3 steps) on 16 vCPUs (AMD EPYC), summing to 1.8 min."]}}